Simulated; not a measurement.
{"formula": "Sr2AcPaO6", "space_group": "P2_1/c", "property": "band gap", "method": {"name": "HSE06, without phonons or spin–orbit coupling, but for the values that name the coupling", "program": "dft", "known_error": "In our three tests on gaps that end in an empty f level, HSE06 without spin–orbit coupling lay 0 to 1.1 eV above the measured optical gap."}, "notes": ["The change that spin–orbit coupling makes to the gap is from HSE06 made self-consistent with it.", "Coordinates of k are in the reciprocal axes of the conventional cell.", "The remaining notes are on the crystal's structure and ground state.", "Few compounds of Pa have been made, so a missing competing phase is likelier than usual."], "structure": {"cell": {"a": 6.115, "b": 6.349, "c": 10.722, "beta": 124.64}, "sites": [["Sr", "4e", 0.2303, 0.0474, 0.7431], ["Ac", "2a", 0, 0, 0], ["Pa", "2d", 0.5, 0, 0.5], ["O", "4e", 0.1529, 0.1762, 0.4452], ["O", "4e", 0.2458, 0.7164, 0.4218], ["O", "4e", 0.3934, 0.0676, 0.2696]], "relaxed_in": "r²SCAN", "starting_structure": "a calculated one from the Alexandria database"}, "values": {"band_gap_eV": 5.34, "gap_type": "indirect", "valence_top_at": "Γ", "conduction_bottom_at": "zone-boundary point k = (0.5, 0, 0)", "least_direct_gap_eV": 5.47, "least_direct_gap_at": "Γ", "band_gap_with_spin_orbit_eV": 4.87, "least_direct_gap_with_spin_orbit_eV": 5.01}, "ground_state": {"method": "r²SCAN", "program": "dft", "energy_above_hull_meV_per_atom": 21, "band_gap_eV": 3.79, "band_gap_with_spin_orbit_eV": 3.35, "magnetic_order": "none"}, "run_times": {"this_property": ["HSE06 single point with band energies (20 atoms, 18 k-points, bands at 7 k-points): 4.4 min on 32 vCPUs (Intel Xeon).", "HSE06 single point with band energies (20 atoms, 12 k-points, bands at 1 k-point): 98 s on 16 vCPUs (Intel Xeon).", "HSE06+SOC single point with band energies (20 atoms, 12 k-points, bands at 1 k-point): 9.7 min on 32 vCPUs (Intel Xeon).", "Together these used 8.0 vCPU-hours."]}}